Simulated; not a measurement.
{"formula": "GdCm(PO4)2", "space_group": "I-4m2", "property": "refractive index and optical absorption", "method": {"name": "r²SCAN by independent particles, moved to HSE06's gap, without excitons, local fields, phonons or spin–orbit coupling", "program": "dft", "known_error": "We have no test on magnets, and in our tests on 54 other crystals with direct gaps over 1.2 eV, it missed the refractive index measured below the gap by 3% on average."}, "notes": ["The onsets share the error of HSE06's gap. We have no test on such magnets, and in our tests on four magnetic dioxides of actinides HSE06 missed the measured gap by 0.3 eV on average.", "Coordinates of k are in the reciprocal axes of the conventional cell.", "The remaining notes are on the crystal's structure and ground state.", "Nearly all the compounds of Cm from which the hull is built are copies of like elements' compounds, so a missing competing phase is likelier than usual.", "The gap in r²SCAN is typically 20 to 30% too narrow, by our tests.", "r²SCAN can choose the wrong magnetic order, or give one to a crystal that really has none."], "structure": {"cell": {"a": 7.032, "c": 6.153}, "sites": [["Gd", "2a", 0, 0, 0], ["Cm", "2c", 0, 0.5, 0.25], ["P", "2b", 0, 0, 0.5], ["P", "2d", 0, 0.5, 0.75], ["O", "8i", 0.1713, 0, 0.6564], ["O", "8i", 0.3263, 0, 0.0964]], "relaxed_in": "r²SCAN", "starting_structure": "a guess, made by putting other elements into another crystal's structure, with its cell estimated from like compounds, by learned potentials and a fit to DFT's volumes"}, "values": {"refractive_index_at_long_wavelengths": 1.71, "electronic_permittivity": 2.92, "refractive_index_at_589_nm": 1.72, "refractive_index_at_589_nm_by_polarisation": {"across c": 1.7, "along c": 1.76}, "birefringence_at_long_wavelengths": 0.062, "birefringence_at_589_nm": 0.064, "abbe_number": 90, "onset_of_direct_absorption_at_1_per_μm_eV": 7.32, "onset_above_band_gap_eV": 0.3, "onset_of_direct_absorption_at_10_per_μm_eV": 8.71, "direct_absorption_at_589_nm_per_μm": 0, "efficiency_of_an_ideal_solar_cell_0.5_μm_thick_by_direct_absorption_percent": 0.0}, "ground_state": {"method": "r²SCAN", "program": "dft", "energy_above_hull_meV_per_atom": 7, "magnetic_order": "ferrimagnetic"}, "notes_on_the_results": {"notes": ["Every transition is moved up by 3.10 eV, which makes the least direct gap 7.27 eV, as in HSE06. The band gap in HSE06 is 7.02 eV, and without a phonon or the flip of a spin nothing is absorbed between the two.", "The transition across r²SCAN's least direct gap, at the zone-boundary point k = (0.5, 0.5, 0), is weak: its Kane energy 2|p|²/m is 0.02 eV, as a mean over polarisations (0.02 across c and 0.00 along c). That is summed over the 3 transitions within about 0.03 eV of the lowest. The first transition at that point whose mean Kane energy is 1 eV or more lies 2.14 eV higher.", "Up to 14 eV, the mean ε₂, smoothed by 0.1 eV, has peaks of 0.33 at 7.5 eV, 3.6 at 11.2 eV and 4.0 at 13.2 eV.", "In a magnet one shift for all transitions is crude, and those within an ion's own shell, which colour many such crystals, are missing. With Cm, spin–orbit coupling could lower the edge by anything from almost nothing to about 1.2 eV, and no value from this spectrum is corrected for that. If p, d or f levels of Cm form a band edge, spin–orbit coupling mixes them, which can brighten a weak or forbidden transition, though not one that parity forbids. r²SCAN misplaces the f levels of Gd and Cm, so the transitions from or to them are unreliable."]}, "run_times": {"this_property": ["HSE06 single point with band energies (12 atoms, 32 k-points, bands at 1 k-point, spin-polarised): 54 s on 16 vCPUs (Intel Xeon).", "r²SCAN single point with independent-particle optics, 2 runs (12 atoms, 256 k-points, spin-polarised): 2.9 min (1 k-point for the optics, 45 empty bands) and 11 min (59 empty bands, k·p interpolation between the k-points) on 4 vCPUs (Intel Xeon).", "Together these used 70 vCPU-minutes."]}}